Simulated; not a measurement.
{"formula": "FrKPo2", "space_group": "P-6m2", "property": "spin–orbit splittings at the band edges", "method": {"name": "r²SCAN with spin–orbit coupling", "program": "dft", "known_error": "In our tests on 11 semiconductors with no atom heavier than tellurium, r²SCAN's split-off energies were typically 5% under the measured ones (in Carrier and Wei, arXiv:cond-mat/0403409), while its gaps are usually too narrow, and its spin splittings have had only one test against measurement (Sakano et al., arXiv:1205.3005)."}, "notes": ["The bands, and so the gap, were made self-consistent with spin–orbit coupling, with no atom moved.", "The remaining notes are on the crystal's structure and ground state.", "Nearly all the compounds of Fr and Po from which the hull is built are copies of like elements' compounds, so a missing competing phase is likelier than usual.", "Without spin–orbit coupling, the gap in r²SCAN+rVV10 of a compound of Pb, Bi or Po can be far wider than the real one, as it is in PbTe and Bi₂Te₃.", "With spin–orbit coupling a gap in r²SCAN+rVV10 is usually too narrow, so it needn't be nearer the real one than the gap without."], "values": {"r²SCAN_gap_without_the_coupling_eV": 0.26, "r²SCAN_gap_with_the_coupling_eV": 0.0}, "structure": {"cell": {"a": 5.881, "c": 7.031}, "sites": [["Fr", "1a", 0, 0, 0], ["K", "1d", "1/3", "2/3", 0.5], ["Po", "2i", "2/3", "1/3", 0.2885]], "relaxed_in": "r²SCAN+rVV10", "starting_structure": "a guess, made by putting other elements into another crystal's structure, with its cell estimated from like compounds, by learned potentials and a fit to DFT's volumes"}, "ground_state": {"method": "r²SCAN+rVV10", "program": "dft", "energy_above_hull_meV_per_atom": 67, "magnetic_order": "none"}, "notes_on_the_results": {"notes": ["With the coupling any gap is under 0.05 eV in this functional, so there are no band edges to tell of.", "HSE06 with the coupling keeps a gap, of 0.10 eV.", "The remaining notes are on the crystal's structure and ground state.", "Spin–orbit coupling takes the ground state's density of states at the Fermi level from 0.00 to 0.26 per eV per atom."]}, "run_times": {"this_property": ["r²SCAN single point, 2 runs (4 atoms): 9 s (4×4×4 k-mesh) and 23 s (294 k-points) on 4 vCPUs (Intel Xeon).", "r²SCAN single point with band energies, 2 runs (4 atoms, 135 k-points): 17 s (bands at 9 k-points) and 39 s (bands at 72 k-points) on 4 vCPUs (Intel Xeon).", "r²SCAN+SOC single point with band energies (4 atoms, 100 k-points, with a search for the band edges over many further k-points): 1.9 min on 16 vCPUs (Intel Xeon).", "Together these used 37 vCPU-minutes."]}}